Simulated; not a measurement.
{"formula": "C2H4N6O2", "space_group": "C2/c", "property": "band gap", "method": {"name": "HSE06, without phonons or spin–orbit coupling, but for the values that name the coupling", "program": "dft", "known_error": ""}, "notes": ["Coordinates of k are in the reciprocal axes of the conventional cell."], "caution": "The crystal's structure or ground state is in some doubt; see the notes after the results.", "values": {"band_gap_eV": 2.8, "gap_type": "indirect", "valence_top_at": "zone-boundary point k = (1, 0, 0)", "conduction_bottom_at": "Γ", "least_direct_gap_eV": 2.85, "least_direct_gap_at": "zone-boundary point k = (1, 0, 0)", "band_gap_with_spin_orbit_eV": 2.8}, "structure": {"cell": {"a": 12.664, "b": 4.727, "c": 17.989, "beta": 100.02}, "sites": [["C", "8f", 0.0988, 0.2479, 0.0829], ["C", "8f", 0.1875, 0.379, 0.1269], ["H", "8f", 0.033, 0.4683, 0.3967], ["H", "8f", 0.0559, 0.2046, 0.4669], ["H", "8f", 0.0908, 0.0456, 0.8692], ["H", "8f", 0.1107, 0.2661, 0.8017], ["O", "8f", 0.1046, 0.3148, 0.6915], ["O", "8f", 0.2205, 0.2086, 0.2964], ["N", "8f", 0.0057, 0.297, 0.4227], ["N", "8f", 0.1174, 0.2433, 0.859], ["N", "8f", 0.1387, 0.0396, 0.043], ["N", "8f", 0.1921, 0.3977, 0.6766], ["N", "8f", 0.225, 0.2626, 0.8903], ["N", "8f", 0.244, 0.0353, 0.0607]], "relaxed_in": "r²SCAN+rVV10", "starting_structure": "a measured one from the Crystallography Open Database"}, "ground_state": {"method": "r²SCAN+rVV10", "program": "dft", "energy_above_hull_meV_per_atom": 500, "band_gap_eV": 2.01, "magnetic_order": "none"}, "notes_on_the_results": {"notes": ["Spin–orbit coupling doesn't change the gap in r²SCAN on this structure, and so is taken not to change HSE06's.", "The remaining notes are on the crystal's structure and ground state.", "Another structure of this formula, a measured one (COD 7124690) in space group P2_1, made of separate C₂H₄O₂N₆ molecules whose atoms are bonded differently, lies 28 meV per atom below the crystal."]}, "run_times": {"this_property": ["HSE06 single point with band energies (56 atoms, 25 k-points, bands at 6 k-points): 46 s on 32 vCPUs (Intel Xeon).", "r²SCAN single point, 2 runs (56 atoms): 7 s (25 k-points) and 27 s (96 k-points) on 16 vCPUs (Intel Xeon).", "r²SCAN single point with band energies, 2 runs (56 atoms, 25 k-points): 9 s (bands at 18 k-points) and 15 s (bands at 60 k-points) on 16 vCPUs (AMD EPYC).", "r²SCAN+SOC single point with band energies (56 atoms, 25 k-points, with a search for the band edges over many further k-points): 26 s on 16 vCPUs (Intel Xeon).", "Together these used 47 vCPU-minutes.", "Of these, the runs added for a study of the band edges with spin–orbit coupling (methods run: r²SCAN, r²SCAN+SOC) used 22 vCPU-minutes.", "A calculation may also rest on runs that weren't added for it."]}}